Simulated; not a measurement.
{"series": "Guests making the same hops into vacancies of amorphous Ru₃₇Ta₃₇N₂₆, in which only the guest changes", "guest": "Be", "host": "amorphous Ru₃₇Ta₃₇N₂₆", "what": "One Be atom on a site of Ru or Ta, hopping into a vacancy of that site's element beside it. A real glass needn't diffuse by vacancies, which can close up, above all when it's warm.", "method": "Plane-wave PAW DFT in our DFT code, in neutral cells at the host's own lattice, with a Gaussian smearing of 0.1 eV and no vibrational terms. r²SCAN relaxed the atoms to about 0.025 eV/Å, and ran climbing-image elastic bands to 0.06, at the one k-point (¼, ¼, ¼) and without the program's default test that a top has only one unstable direction. Its energies are single points with a search for lower electronic states, on a shifted 2×2×2 mesh, with a smooth cutoff centred on 510 eV, and are extrapolated to no smearing. PBEsol and RPBE have the same structures, scaled to the host's volume in that functional, with no relaxation or search of their own, so a very low barrier can come out negative. They start from r²SCAN's state, or for a foreign guest from V to Ni afresh, with a moment on it.", "search": "The learned potential PET-MAD-S 1.6 tried 24 random vacancies, each with up to three of its nearest like atoms. 21 stayed open at both ends of a hop with a barrier, and each took its easiest such hop. r²SCAN ran 12 of them for the host's own atom, and these are among those that it confirmed. So they aren't a fair sample of all its sites, and probably favour that atom over a guest. A guest starts from that atom's band. The potential also relaxed three bowed paths for it, and r²SCAN ran the lowest that went another way, if that was about as low. Other neighbours' hops, and the vacancy's way back round the guest, weren't tried.", "definitions": "The substitution energy is that of exchanging a host atom for the guest, with both elements as reservoirs. It and the binding count from any lower state to which the host relaxed once its atom was put back (host_settled_by_eV). A vacancy's formation energy is against its own element too. The binding is positive where the guest makes the vacancy cheaper to form. The barrier is the path's top over its start. The activation over the host's own atom is the guest's barrier, less that atom's on the same hop and less the binding. An element's reference is its crystal, relaxed in each functional: hexagonal close-packed Be; hexagonal close-packed Ru; body-centred cubic Ta. A rate is (kT/h) exp(−barrier/kT), with that prefactor assumed, for a guest that is already at the start. It ignores the hop back, and so is no rate of diffusion. Neighbours lie within 0.45 Å of the sum of the two covalent radii. Charges and volumes are Bader's, and are null where the program warned of unstable basins at or beside the guest, and for Be, whose charges proved erratic. Moments are Hirshfeld's, and in a host that is otherwise no magnet a small one on the cell alone may be an artefact. atoms_near lists those within 3.6 Å of the guest, by their x, y and z from it in Å. band is at the one k-point, and gives each image's distance of the guest from its start in Å, and its energy in eV. Of the other bands, an unfinished one was usually stopped as too high, so its top is no saddle, and one to no well ends under 0.05 eV below its top. band's_warnings are the program's own codes. estimated_change_at_a_relaxed_volume_eV comes from the pressures and the bulk modulus, and isn't included in any value.", "lab_check": "This sort of host hasn't been checked. In metallic glasses, changes between guests in the main method's mean activation over the host's own atom missed those in measured activation energies of diffusion by 105% of their size.", "known_errors": "Sites differ, and one guest's barriers in one host scatter by a median 60% of their mean. A missed path leaves a barrier too high. Twice as many bowed paths from another seed moved 48 barriers by a mean of 0.000 eV (0.0% of their mean size). Going from the one k-point to the mesh moved 1309 barriers of voids and vacancies by a mean of 0.05 eV (5% of their mean size), and a 3×3×3 mesh then moved 16 voids' barriers by a mean of 0.02 eV (1% of their mean size). VASP's r²SCAN, on the same structures, differed from 23 barriers by a mean of 0.005 eV (0.5% of their mean size). The test of a top's order left 13 voids' barriers unchanged, 12 of them in metallic glasses. Three more, in trial cells of nitrides, gave no comparison, as the repeat found a lower start. No larger cell was tried.", "the_host": {"cells": "3 periodic cells with no surface, chosen from four or five for a low energy and no strong Bragg peak, though so small a cell can be partly ordered or demixed. Learned potentials quenched them from the melt (NEP89, under 1 GPa, at about 40 and 100 K/ps), with springs to keep hot anions from pairing. The learned PET-MAD-S 1.6 annealed each briefly and kept whichever of 540 or more local disturbances, swaps of unlike atoms among them, lowered it, and r²SCAN relaxed it to about zero stress. Such a glass can still settle further, and a deposited film can be more porous, less pure or crystalline.", "atoms_in_a_cell": {"N": 28, "Ru": 40, "Ta": 40}, "in_r²SCAN_without_spin": {"density_g_cm3": 13.24, "one_cell's_rough_bulk_modulus_GPa": 230, "states_at_the_Fermi_level_per_eV_and_atom": 0.48, "mean_Bader_charges_e": {"N": -1.59, "Ru": -0.57, "Ta": 1.68}}}, "over_the_hops": {"on_Ru_sites": {"substitution_energy_eV": {"count": 2, "mean": {"r²SCAN": 0.26, "PBEsol": 0.25, "RPBE": 0.2}, "r²SCAN's_range": [-0.12, 0.64], "r²SCAN's_standard_error": 0.38, "methods'_agreement_beyond_0.05_eV": {"on_each_member's_sign": {"agree": 2, "disagree": 0}, "on_each_pair's_order": {"agree": 1, "disagree": 0}}}, "binding_to_the_vacancy_eV": {"count": 1, "mean": {"r²SCAN": 0.49, "PBEsol": 0.51, "RPBE": 0.47}, "methods'_agreement_beyond_0.05_eV": {"on_each_member's_sign": {"agree": 1, "disagree": 0}}}, "barrier_eV": {"count": 2, "mean": {"r²SCAN": 0.83, "PBEsol": 0.82, "RPBE": 0.91}, "r²SCAN's_range": [0.39, 1.27], "r²SCAN's_standard_error": 0.44, "methods'_agreement_beyond_0.05_eV": {"on_each_member's_sign": {"agree": 2, "disagree": 0}, "on_each_pair's_order": {"agree": 1, "disagree": 0}}}, "activation_over_the_host's_own_atom_eV": {"count": 1, "mean": {"r²SCAN": -1.31, "PBEsol": -1.27, "RPBE": -1.17}, "methods'_agreement_beyond_0.05_eV": {"on_each_member's_sign": {"agree": 1, "disagree": 0}}}}, "on_Ta_sites": {"substitution_energy_eV": {"count": 2, "mean": {"r²SCAN": 1.69, "PBEsol": 1.69, "RPBE": 1.54}, "r²SCAN's_range": [1.57, 1.81], "r²SCAN's_standard_error": 0.12, "methods'_agreement_beyond_0.05_eV": {"on_each_member's_sign": {"agree": 2, "disagree": 0}, "on_each_pair's_order": {"agree": 1, "disagree": 0}}}, "binding_to_the_vacancy_eV": {"count": 2, "mean": {"r²SCAN": 0.52, "PBEsol": 0.55, "RPBE": 0.52}, "r²SCAN's_range": [0.27, 0.78], "r²SCAN's_standard_error": 0.26, "methods'_agreement_beyond_0.05_eV": {"on_each_member's_sign": {"agree": 2, "disagree": 0}, "on_each_pair's_order": {"agree": 1, "disagree": 0}}}, "barrier_eV": {"count": 1, "mean": {"r²SCAN": 0.05, "PBEsol": 0.0, "RPBE": 0.12}, "methods'_agreement_beyond_0.05_eV": {"on_each_member's_sign": {"agree": 0, "disagree": 0, "too_close_to_tell": 1}}}, "activation_over_the_host's_own_atom_eV": {"count": 1, "mean": {"r²SCAN": -1.75, "PBEsol": -2.19, "RPBE": -1.63}, "methods'_agreement_beyond_0.05_eV": {"on_each_member's_sign": {"agree": 1, "disagree": 0}}}}}, "hops": [{"hop": 1, "cell": 1, "between_sites_of": "Ru", "no_binding": "Beside the vacancy the guest led to an arrangement that is lower for the host's own atom too, and that gain would count as binding.", "barrier_eV": {"r²SCAN": 0.39, "PBEsol": 0.36, "RPBE": 0.54}, "end_over_start_eV": {"PBEsol": -0.61, "RPBE": -0.25}, "substitution_energy_eV": {"r²SCAN": -0.12, "PBEsol": -0.17, "RPBE": -0.18}, "barrier_of_the_host's_own_atom_eV": {"r²SCAN": 0.83, "PBEsol": 0.74, "RPBE": 0.73}, "vacancy's_formation_energy_with_no_guest_eV": {"PBEsol": 1.61, "RPBE": 1.44}, "log10_of_the_hop's_rate_per_s": {"100 °C": {"r²SCAN": 7.7, "PBEsol": 8.1, "RPBE": 5.6, "spread": 2.5}, "400 °C": {"r²SCAN": 10.3, "PBEsol": 10.5, "RPBE": 9.1, "spread": 1.4}}, "in_r²SCAN": {"with_no_vacancy": {"distance_from_the_site_Å": 0.2, "neighbours": {"Ru": {"count": 5, "shortest_Å": 2.39, "mean_Å": 2.49}, "Ta": {"count": 4, "shortest_Å": 2.62, "mean_Å": 2.69}}, "charge_e": null, "moment_μB": 0.0}, "at_the_start": {"neighbours": {"Ru": {"count": 5, "shortest_Å": 2.38, "mean_Å": 2.53}, "Ta": {"count": 4, "shortest_Å": 2.54, "mean_Å": 2.65}}, "charge_e": null, "moment_μB": 0.0, "atoms_near": "Ru -1.51 0.43 -1.79; Ru 0.47 -1.62 1.71; Ru 1.31 0.99 1.89; Ta 2.48 0.47 -0.27; Ta -2.03 -1.44 0.57; Ru -1.31 0.38 2.16; Ta -0.76 2.50 0.15; Ru 0.83 1.92 -1.90; Ta 0.83 -0.57 -2.72; Ru -2.97 1.40 0.41; Ru -0.06 -3.31 -0.36; N 2.29 2.59 -0.54"}, "at_the_top": {"neighbours": {"Ru": {"count": 3, "shortest_Å": 2.38, "mean_Å": 2.43}, "Ta": {"count": 4, "shortest_Å": 2.57, "mean_Å": 2.72}}, "charge_e": null, "moment_μB": 0.0, "atoms_near": "Ru 0.27 -0.78 2.24; Ru -0.41 -2.41 0.07; Ru -1.50 1.43 -1.36; Ta -2.28 -0.65 0.98; Ta 0.77 0.61 -2.46; Ta 2.18 1.60 0.24; Ta -1.66 -1.11 -2.14; Ru 1.00 1.83 2.40; Ru -1.52 1.25 2.52; Ta -0.74 3.31 0.55; Ru 3.06 -0.65 -1.57; Ta 1.34 -2.39 -2.22; Ru 0.79 3.11 -1.59"}, "moving_most_across_the_top": "the guest", "at_the_end": {"neighbours": {"Ru": {"count": 3, "shortest_Å": 2.29, "mean_Å": 2.32}, "Ta": {"count": 5, "shortest_Å": 2.56, "mean_Å": 2.73}}, "charge_e": null, "moment_μB": 0.0}, "jump_Å": 2.64, "neighbours_left_behind": 6, "other_atoms_that_moved_over_1_Å": [], "band": [[0.0, 0.0], [0.2, 0.09], [0.5, 0.16], [1.1, 0.33], [1.7, 0.19], [2.3, -0.02], [2.6, -0.12], [2.6, -0.3], [2.6, -0.46]], "moved_with_spin": false, "rise_in_the_cell's_pressure_from_start_to_top_GPa": -0.39, "estimated_change_at_a_relaxed_volume_eV": {"barrier": -0.03}}}, {"hop": 2, "cell": 1, "between_sites_of": "Ta", "no_barrier": "From both sites the guest relaxed to within 1 Å of one place, so it makes no hop between them.", "substitution_energy_eV": {"r²SCAN": 1.57, "PBEsol": 1.44, "RPBE": 1.47}, "binding_to_the_vacancy_eV": {"r²SCAN": 0.78, "PBEsol": 0.58, "RPBE": 0.72}, "barrier_of_the_host's_own_atom_eV": {"r²SCAN": 1.47, "PBEsol": 1.43, "RPBE": 1.57}, "vacancy's_formation_energy_with_no_guest_eV": {"r²SCAN": 2.0, "PBEsol": 2.26, "RPBE": 1.8}, "in_r²SCAN": {"with_no_vacancy": {"distance_from_the_site_Å": 0.7, "neighbours": {"N": {"count": 2, "shortest_Å": 1.7, "mean_Å": 1.71}, "Ru": {"count": 3, "shortest_Å": 2.36, "mean_Å": 2.56}, "Ta": {"count": 4, "shortest_Å": 2.51, "mean_Å": 2.84}}, "charge_e": null, "moment_μB": 0.0}, "at_the_start": {"neighbours": {"N": {"count": 2, "shortest_Å": 1.65, "mean_Å": 1.66}, "Ru": {"count": 3, "shortest_Å": 2.4, "mean_Å": 2.55}, "Ta": {"count": 1, "shortest_Å": 2.69, "mean_Å": 2.69}}, "charge_e": null, "moment_μB": 0.0, "atoms_near": "N -0.94 1.35 0.02; N -0.70 -1.47 0.34; Ru 0.51 1.79 -1.51; Ru 2.14 -0.53 -1.39; Ru 0.50 2.32 1.16; Ta 0.78 -2.51 -0.58; Ta -2.39 -2.07 -0.63; Ta -1.86 1.71 2.02; Ta 2.98 1.06 0.72; N 1.52 -2.53 1.41; N -1.61 -0.42 2.87; Ta -0.46 -2.35 2.33"}}}, {"hop": 3, "cell": 2, "between_sites_of": "Ta", "doubts": ["At the start, the guest lies over 1 Å from its place in the hop of the host's own atom."], "barrier_eV": {"r²SCAN": 0.05, "PBEsol": 0.0, "RPBE": 0.12}, "end_over_start_eV": {"r²SCAN": -0.25, "PBEsol": -0.45, "RPBE": -0.36}, "substitution_energy_eV": {"r²SCAN": 1.81, "PBEsol": 1.93, "RPBE": 1.62}, "binding_to_the_vacancy_eV": {"r²SCAN": 0.27, "PBEsol": 0.51, "RPBE": 0.32}, "activation_over_the_host's_own_atom_eV": {"r²SCAN": -1.75, "PBEsol": -2.19, "RPBE": -1.63}, "barrier_of_the_host's_own_atom_eV": {"r²SCAN": 1.54, "PBEsol": 1.68, "RPBE": 1.43}, "vacancy's_formation_energy_with_no_guest_eV": {"r²SCAN": 2.91, "PBEsol": 3.19, "RPBE": 2.65}, "log10_of_the_hop's_rate_per_s": {"100 °C": {"r²SCAN": 12.2, "PBEsol": 12.9, "RPBE": 11.2, "spread": 1.7}, "400 °C": {"r²SCAN": 12.8, "PBEsol": 13.1, "RPBE": 12.2, "spread": 0.9}}, "in_r²SCAN": {"with_no_vacancy": {"distance_from_the_site_Å": 0.7, "neighbours": {"N": {"count": 2, "shortest_Å": 1.64, "mean_Å": 1.67}, "Ru": {"count": 2, "shortest_Å": 2.56, "mean_Å": 2.7}, "Ta": {"count": 3, "shortest_Å": 2.6, "mean_Å": 2.78}}, "charge_e": null, "moment_μB": 0.0}, "at_the_start": {"neighbours": {"N": {"count": 2, "shortest_Å": 1.6, "mean_Å": 1.65}, "Ru": {"count": 1, "shortest_Å": 2.36, "mean_Å": 2.36}, "Ta": {"count": 1, "shortest_Å": 2.66, "mean_Å": 2.66}}, "charge_e": null, "moment_μB": 0.0, "atoms_near": "N -0.96 -1.26 0.23; N 1.45 0.36 0.80; Ru -0.28 1.00 -2.13; Ta 2.01 1.43 -0.98; Ru -2.09 -1.15 -1.73; N 0.33 2.86 1.21; Ta 2.83 -1.14 0.74; Ta -0.35 -2.92 1.10; Ru -2.69 1.27 -1.16; Ta -2.87 -1.09 0.86; Ru -1.26 3.04 -0.05; N 1.40 -2.98 0.05; Ru 2.03 -0.47 -2.58; Ta 1.98 2.06 2.00"}, "at_the_top": {"neighbours": {"N": {"count": 1, "shortest_Å": 1.68, "mean_Å": 1.68}, "Ru": {"count": 3, "shortest_Å": 2.33, "mean_Å": 2.53}, "Ta": {"count": 2, "shortest_Å": 2.75, "mean_Å": 2.88}}, "charge_e": null, "moment_μB": 0.0, "atoms_near": "N -1.20 -0.99 0.65; N 1.38 0.89 1.46; Ru -0.48 1.77 -1.43; Ru -2.33 -0.38 -1.11; Ru 1.78 0.30 -1.95; Ta 1.77 2.09 -0.26; N 1.48 -2.15 0.94; Ta -0.29 -2.33 1.88; Ru -0.28 -0.94 -2.90; Ta 2.76 -0.53 1.57; Ru 2.32 -2.28 -0.84; Ta -2.99 -0.39 1.51; Ru -2.90 1.99 -0.48"}, "moving_most_across_the_top": "the guest", "at_the_end": {"neighbours": {"N": {"count": 2, "shortest_Å": 1.7, "mean_Å": 1.8}, "Ru": {"count": 5, "shortest_Å": 2.52, "mean_Å": 2.64}, "Ta": {"count": 1, "shortest_Å": 2.66, "mean_Å": 2.66}}, "charge_e": null, "moment_μB": 0.0}, "jump_Å": 1.95, "neighbours_left_behind": 2, "other_atoms_that_moved_over_1_Å": [], "band": [[0.0, 0.0], [0.2, 0.06], [0.5, 0.01], [1.0, 0.12], [1.6, -0.16], [1.9, -0.33], [2.0, -0.16], [2.1, -0.11], [1.9, -0.25]], "band's_warnings": ["neb_end_point"], "moved_with_spin": false, "rise_in_the_cell's_pressure_from_start_to_top_GPa": 0.11, "estimated_change_at_a_relaxed_volume_eV": {"barrier": 0.01}}, "notes_on_the_results": {"doubts": ["At the end, a host atom lies over 1 Å from its place in the hop of the host's own atom."]}}, {"hop": 4, "cell": 3, "between_sites_of": "Ru", "barrier_eV": {"r²SCAN": 1.27, "PBEsol": 1.28, "RPBE": 1.28}, "end_over_start_eV": {"r²SCAN": 0.32, "PBEsol": 0.51, "RPBE": 0.27}, "substitution_energy_eV": {"r²SCAN": 0.64, "PBEsol": 0.66, "RPBE": 0.58}, "binding_to_the_vacancy_eV": {"r²SCAN": 0.49, "PBEsol": 0.51, "RPBE": 0.47}, "activation_over_the_host's_own_atom_eV": {"r²SCAN": -1.31, "PBEsol": -1.27, "RPBE": -1.17}, "barrier_of_the_host's_own_atom_eV": {"r²SCAN": 2.09, "PBEsol": 2.05, "RPBE": 1.98}, "vacancy's_formation_energy_with_no_guest_eV": {"r²SCAN": 0.49, "PBEsol": 0.74, "RPBE": 0.46}, "log10_of_the_hop's_rate_per_s": {"100 °C": {"r²SCAN": -4.2, "PBEsol": -4.4, "RPBE": -4.4, "spread": 0.2}, "400 °C": {"r²SCAN": 3.7, "PBEsol": 3.5, "RPBE": 3.6, "spread": 0.2}}, "in_r²SCAN": {"with_no_vacancy": {"distance_from_the_site_Å": 0.3, "neighbours": {"N": {"count": 1, "shortest_Å": 1.67, "mean_Å": 1.67}, "Ru": {"count": 3, "shortest_Å": 2.5, "mean_Å": 2.59}, "Ta": {"count": 5, "shortest_Å": 2.54, "mean_Å": 2.8}}, "charge_e": null, "moment_μB": 0.0}, "at_the_start": {"neighbours": {"N": {"count": 1, "shortest_Å": 1.66, "mean_Å": 1.66}, "Ru": {"count": 3, "shortest_Å": 2.49, "mean_Å": 2.6}, "Ta": {"count": 5, "shortest_Å": 2.55, "mean_Å": 2.79}}, "charge_e": null, "moment_μB": 0.0, "atoms_near": "N 0.77 -1.44 -0.31; Ru -0.63 -1.33 -2.00; Ta -1.63 0.28 1.94; Ru -2.55 0.41 -0.57; Ru -0.86 2.43 0.65; Ta -0.78 1.65 -2.02; Ta -1.05 -2.57 0.28; N 1.33 1.31 -2.13; Ta 1.03 -0.86 2.52; Ta 1.55 2.57 -0.40; Ru 0.92 1.70 2.52; Ta 2.04 -1.77 -1.95; N 0.15 -2.73 2.05; Ta 1.82 -2.99 0.83"}, "at_the_top": {"neighbours": {"N": {"count": 2, "shortest_Å": 1.69, "mean_Å": 1.74}, "Ta": {"count": 6, "shortest_Å": 2.61, "mean_Å": 2.82}}, "charge_e": null, "moment_μB": 0.0, "atoms_near": "N -1.13 -1.08 -0.66; N 0.89 -0.94 1.24; Ta -0.96 -0.61 2.35; N 1.98 -0.67 -1.73; Ta -0.21 -2.68 0.48; Ta 1.57 0.95 2.06; Ta 0.02 -1.49 -2.36; Ta -0.48 2.87 -0.62; Ta 1.29 1.18 -2.50; N -0.73 1.68 -2.47; Ru -1.10 1.99 2.14; Ru 2.45 2.27 -0.17; N -1.88 -2.40 1.69"}, "moving_most_across_the_top": "the guest", "at_the_end": {"neighbours": {"N": {"count": 2, "shortest_Å": 1.65, "mean_Å": 1.65}, "Ru": {"count": 1, "shortest_Å": 2.34, "mean_Å": 2.34}, "Ta": {"count": 5, "shortest_Å": 2.55, "mean_Å": 2.79}}, "charge_e": null, "moment_μB": 0.0}, "jump_Å": 3.56, "neighbours_left_behind": 9, "other_atoms_that_moved_over_1_Å": [], "band": [[0.0, 0.0], [0.6, 0.28], [1.0, 0.7], [1.6, 1.23], [2.1, 1.29], [2.6, 0.99], [3.2, 0.63], [3.6, 0.39], [3.6, 0.31]], "moved_with_spin": false, "rise_in_the_cell's_pressure_from_start_to_top_GPa": -0.12, "estimated_change_at_a_relaxed_volume_eV": {"barrier": -0.01}}}], "run_times": ["r²SCAN relaxations and elastic bands in our DFT code, for a hop into a vacancy, 4 runs (107 atoms): 36 to 71 s each on one H200.", "searches for lower electronic states, and single points in r²SCAN, PBEsol and RPBE, in our DFT code, 6 runs (107 to 108 atoms): 45 to 153 s each on one H200.", "a search for paths on the learned potential PET-MAD-S 1.6, 4 runs (107 atoms): 40 to 643 s each on 4 vCPUs (Intel Xeon).", "r²SCAN relaxations and elastic bands in our DFT code, for a hop into a vacancy, 4 runs (107 atoms): 30 to 62 s each on one H100.", "searches for lower electronic states, and single points in r²SCAN, PBEsol and RPBE, in our DFT code, 9 runs (107 to 108 atoms): 45 to 157 s each on one H100.", "r²SCAN relaxations in our DFT code, of a guest on the host's site, 4 runs (108 atoms): 272 to 594 s each on 8 vCPUs (AMD EPYC 9755).", "r²SCAN relaxation of an element's crystal in our DFT code, 3 runs (1 to 2 atoms): 7 to 12 s each on 8 vCPUs (AMD EPYC).", "PBEsol relaxation of an element's crystal in our DFT code, 3 runs (1 to 2 atoms): 6 to 9 s each on 8 vCPUs (AMD EPYC).", "RPBE relaxation of an element's crystal in our DFT code, 3 runs (1 to 2 atoms): 6 to 9 s each on 8 vCPUs (AMD EPYC)."]}